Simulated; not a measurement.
{"formula": "CaBiGaO5", "space_group": "C2/c", "property": "elastic stiffness", "method": {"name": "r²SCAN, from the stresses under small strains with the atoms relaxed, at 0 K", "program": "dft", "known_error": "In our tests of r²SCAN on semiconductors and insulators without moments, the bulk modulus was typically 6% from the measured one (167 crystals), and the shear modulus 4%, mostly too high (57)."}, "notes": ["The values leave out spin–orbit coupling.", "The remaining notes are on the crystal's structure and ground state.", "The gap in r²SCAN is typically 20 to 30% too narrow, by our tests."], "caution": "Some of these results are doubtful; see the notes after them.", "structure": {"cell": {"a": 6.861, "b": 9.309, "c": 7.537, "beta": 114.34}, "sites": [["Ca", "4e", 0, 0.339, 0.25], ["Bi", "4a", 0, 0, 0], ["Ga", "4e", 0, 0.6855, 0.25], ["O", "4e", 0, 0.0924, 0.25], ["O", "8f", 0.1185, 0.2044, 0.6176], ["O", "8f", 0.1801, 0.4461, 0.9244]], "relaxed_in": "r²SCAN", "starting_structure": "a calculated one from the Alexandria database"}, "values": {"bulk_modulus_GPa": null, "shear_modulus_GPa": null, "young_modulus_GPa": null, "poisson_ratio": null, "elastically_stable": null, "elastic_constants_GPa": null, "density_g_per_cm3": 6.04}, "ground_state": {"method": "r²SCAN", "program": "dft", "energy_above_hull_meV_per_atom": 2, "magnetic_order": "none"}, "notes_on_the_results": {"notes": ["A strain of about 1% moves atoms by up to 0.37 Å, and that cell ends about 2 meV per atom below the relaxed crystal. So the crystal is unstable, or only a small barrier keeps it from a lower structure, and there are no reliable elastic constants. Atoms of the site Ca move furthest, one of them roughly along c, under the strain ε₅ = −1.5%, ε₆ = +1.5% (x along a and y in the plane of a and b).", "A linear fit to the stresses all the same gives, in GPa, C₁₁ = 142, C₁₂ = 64.6, C₁₃ = 55.1, C₂₂ = 229, C₂₃ = 67.9, C₃₃ = 163, C₄₄ = 25.1, C₅₅ = 66.7, C₆₆ = −82.6, C₁₅ = 38.7, C₂₅ = 8.5, C₃₅ = −6.5, C₄₆ = −32.7 (atoms relaxed under strains of about 1%, x along a and y in the plane of a and b). By those the crystal would be mechanically unstable, but such a fit can't show that it is. These numbers may be far off, and don't count as results.", "That fit includes the lower structure's stress, so its numbers aren't this crystal's."]}, "run_times": {"this_property": ["r²SCAN relaxation in a fixed cell for the elastic constants, 8 runs (16 atoms, 100 k-points): from 12 s (4 steps) to 37 s (8 steps) on 16 vCPUs (AMD EPYC), summing to 3.1 min."]}}